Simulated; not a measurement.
{"formula": "LaCu3Ru4O12", "space_group": "Im-3", "property": "phonon-limited electrical resistivity", "method": {"name": "An attempt at harmonic phonons and their coupling to the electrons by linear response in r²SCAN, without spin–orbit coupling, and then at the Boltzmann equation, whose result our own script scales to the converged plasma energy", "program": "dft", "known_error": "In our tests it gave 0.35 to 1.6 times the measured resistivities of 37 compounds, and typically 0.85 times."}, "notes": ["The remaining notes are on the crystal's structure and ground state.", "r²SCAN binds monovalent Cu in oxides too weakly against divalent Cu and the metal, by about 0.1 eV for each Cu atom in our test against measurement. So it makes Cu₂O unstable against CuO and Cu, though the real one is stable.", "Without a U, r²SCAN can turn an insulating oxide or halide with moments into a metal.", "r²SCAN can give a metal moments that are too large, or that the real one lacks, and can choose the wrong order."], "caution": "Some of these results are doubtful; see the notes after them.", "values": {"resistivity_300K_microohm_cm": null}, "structure": {"cell": {"a": 7.471}, "sites": [["La", "2a", 0, 0, 0], ["Cu", "6b", 0, 0.5, 0.5], ["Ru", "8c", 0.25, 0.25, 0.25], ["O", "24g", 0, 0.1727, 0.3084]], "relaxed_in": "r²SCAN", "starting_structure": "a calculated one from the Materials Project"}, "ground_state": {"method": "r²SCAN", "program": "dft", "energy_above_hull_meV_per_atom": 9, "magnetic_order": "ferrimagnetic"}, "notes_on_the_results": {"notes": ["No value is given. The ground state has moments, which a run in PBEsol didn't keep, and this calculation is of the crystal without them.", "The run for the linear response has 2.6 times as many states at the Fermi level as the ground state's, so its coupling could be that of another state. Relaxed again, its volume is 0.9% smaller. The run's numbers follow all the same. They may be far off.", "The DFT code relaxed the crystal again in r²SCAN, where its volume is 0.9% smaller. Linear response gave its harmonic phonons and their coupling to the electrons, on a mesh that stands for a supercell 13 Å wide. The electrons' smearing of 0.4 eV, with which the phonons were calculated, can hide a weak charge-density wave. For the sums over the Fermi surface, the phonons and their coupling were interpolated onto a much denser mesh.", "By the Boltzmann equation, phonons give a perfect crystal 95.4 μΩ cm at 300 K.", "Carriers, in r²SCAN: a plasma energy of 2.55 eV, 0.93 states per eV per atom at the Fermi level, and a root mean square speed of 0.17 × 10⁶ m/s. The density of states is averaged over much less than 0.1 eV, and a mean over that range differs from it.", "Scattering: λ = 0.64, and λ_tr = 0.69 with each collision counted by how much it turns the current. Half of λ_tr comes from phonons under 28.5 meV. The lifetime, by Drude's formula, is 7.91 fs.", "In μΩ cm, the resistivity is 1207 λ_tr over the square of the plasma energy in eV, times 0.84 for how fully 300 K excites the phonons, and times 0.89 for the rest: the current favours the states that scatter least, and the bands change within kT of the Fermi level. With only the temperature and the phonons' excitation changed, as in Ziman's formula, it rises by 0.436% per K at 300 K, and falls to 8.22 μΩ cm at 77 K, where that formula errs high. Half of the resistivity at 77 K comes from phonons under 19.7 meV.", "The mean free path, weighted by the current, is 1.92 nm. That is so short that a real crystal's resistivity would begin to saturate, below this value. A square wire 8 nm wide along an edge of the cubic cell would have 102 μΩ cm, if its walls scatter every electron diffusely. Wires in other directions may differ: in our two tests on cubic metals, they gave up to 7% more in NiAl, and about twice as much in ReO₃.", "By Drude's formula, the resistivity is scaled from the plasma energy on the Fermi surface's mesh to the converged one. The mean free path isn't scaled, and its change with the mesh isn't given. With an eighth of the points on the mesh for the Fermi surface, the resistivity comes out within 1%, and the wire's differs by 1%. The density of states on the mesh for the Fermi surface is 4% above the converged one, so λ is probably about as much too high. The figure that is given for the states at the Fermi level is the converged one, and not the mesh's. The phonons' own mesh wasn't refined.", "The remaining notes are on the crystal's structure and ground state.", "The ground state leaves out spin–orbit coupling, which is strong on Ru, and can change or remove the moments, and with them the order and any gap."]}, "run_times": {"this_property": ["r²SCAN single point, 2 runs (20 atoms): 8 s (4×4×4 k-mesh) and 22 s (8×8×8 k-mesh) on 4 vCPUs (Intel Xeon).", "r²SCAN relaxation (20 atoms, 6×6×6 k-mesh, 7 steps): 10 s on 16 vCPUs (Intel Xeon).", "r²SCAN DFPT electron–phonon coupling with its ground state, Boltzmann resistivity and Eliashberg equations (20 atoms, 6×6×6 k-mesh, 2×2×2 q-mesh, 14×14×14 fine k- and q-mesh): 24 min on 60 vCPUs (Intel Xeon).", "Together these used 24 vCPU-hours."]}}